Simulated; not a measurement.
{"material": "ZrPd₃ on 6H-SiC(000-1)", "family": "contacts to silicon carbide", "design": {"semiconductor": "6H-SiC", "face": "(000-1)", "contact": "ZrPd3"}, "name": "ZrPd₃ on 6H-SiC(000-1)", "semiconductor": "6H-SiC", "semiconductor_face": "(000-1)", "contact": "ZrPd3", "contact_structure": "relaxed from COD 1523504", "contact_space_group": "P6_3/mmc", "spin": "none, so any magnetic order is left out", "terminating_element": null, "segregated_element": null, "method": "Periodic cells of alternating semiconductor and contact, each with two interfaces and its own orientation of the contact, which takes the strain. The learned potential PET-MAD chose each cell's endings and arrangement. Our DFT code then relaxed all but the semiconductor's middle in r²SCAN (PAW, 480 eV). A barrier joins r²SCAN's Fermi level to the bulk's HSE06 band edges through the electrostatic potential in that middle, with spin–orbit coupling in the valence edge. It is the named face's, and the interface energy is the mean of that face's and the opposite one's. The interface energy is against the bulk semiconductor and the strained contact, whose strain energy is the learned potential's, at the chemical potentials given, which are in the middle of any range that is left free, and against the pure element for any added atoms. That with no reservoir has each cell at the potentials that favour it least, of those that the two crystals allow. A relaxation has settled once its forces are under 0.12 eV/Å and the next step promises under 0.03 eV, or once they are under 0.35 eV/Å and two steps have gained under 0.03 eV.", "check_against_measurements": {"summary": "This method failed its comparison with measurements on such contacts. Against 8 published barriers of cleanly laid or reacted contacts on bare 6H-SiC, it was 0.39 eV off (root mean square), and 0.18 eV too high on average. Seven more, on oxygen-covered 3C-SiC, were 0.71 eV too low. Over all 15, the difference between two contacts was 0.51 eV off, which is worse than the 0.41 eV of predicting none, and had the right sign in only 12 of 23 pairs that differ by 0.2 eV or more. Most compounds, and interface energies, are unchecked. The calculated gaps are 0.11 to 0.14 eV under the measured ones in Hara's thesis (Kyoto University). So these values are this method's, and aren't known to be a real contact's.", "properties": {}}, "notes": ["on this polar face the barrier is rough, as the potential's slope in the semiconductor's middle is followed in a straight line to the face", "every interface is clean and at 0 K; the search lets the outer 3 to 4 Å of each crystal mix, which for a reactive metal can take up most or all of the contact, as that may be only 11 Å thick", "the search is short and can miss the lowest arrangement, and the barriers have no image lowering or band bending", "the k-mesh is shifted to leave out the zone's centre, so states at a band's very edge aren't sampled; a negative barrier means that the Fermi level lies in the band, and its size is rough", "VASP supplied the band edges' small steps from the k-mesh to the true extrema, and the spin–orbit shift", "the search could add or remove outer atoms, so the element that meets the contact needn't be the one that usually ends this face"], "electron_barrier_eV": 1.09, "hole_barrier_eV": 1.81, "hse06_band_gap_eV": 2.91, "interface_energy_J_per_m2": 1.44, "interface_energy_with_no_reservoir_J_per_m2": 2.33, "values_are": "means over the cells", "cells_without_a_result": 0, "barrier_standard_error_eV": 0.19, "barrier_standard_error_is": "from the 0.27 eV by which such a contact's cells usually scatter", "chemical_potentials_against_the_elements_eV": {"Si": -0.36, "C": -0.36, "Zr": -1.72, "Pd": -0.57}, "cells": [{"contact_face": "(10-10)", "contact_strains_percent": [-0.5, -5.6], "area_angstrom2": 49.2, "formula": "C54Pd41Si61Zr12", "electron_barrier_eV": 1.06, "hole_barrier_eV": 1.85, "interface_energy_J_per_m2": 1.63, "rough_electron_barrier_at_the_opposite_face_eV": 1.55, "k_mesh": [6, 4, 1], "largest_force_eV_per_angstrom": 0.092, "relaxation_settled": true, "thickest_mixed_layer_angstrom": 0.0, "contact_atoms": 53, "contact_atoms_over_3.6_angstrom_from_the_semiconductors": 36, "structure_from_the_learned_potential": {"lattice_angstrom": [[4.615, 2.664, 0.0], [-4.615, 7.993, 0.0], [3.222, -1.714, 41.823]], "species": ["Pd", "Pd", "Zr", "Zr", "Pd", "Pd", "Zr", "Pd", "Pd", "Pd", "Pd", "Pd", "Si", "Si", "Si", "Si", "Si", "Si", "Si", "C", "C", "C", "C", "C", "C", "Si", "Si", "Si", "Si", "Si", "Si", "C", "C", "C", "C", "C", "C", "Si", "Si", "Si", "Si", "Si", "Si", "C", "C", "C", "C", "C", "C", "Si", "Si", "Si", "Si", "Si", "Si", "C", "C", "C", "C", "C", "C", "Si", "Si", "Si", "Si", "Si", "Si", "C", "C", "C", "C", "C", "C", "Si", "Si", "Si", "Si", "Si", "Si", "C", "C", "C", "C", "C", "C", "Si", "Si", "Si", "Si", "Si", "Si", "C", "C", "C", "C", "C", "C", "Si", "Si", "Si", "Si", "Si", "Si", "C", "C", "C", "C", "C", "C", "Si", "Si", "Si", "Si", "Si", "Si", "C", "C", "C", "C", "C", "C", "Si", "Si", "Si", "Si", "Si", "Si", "Pd", "Pd", "Pd", "Pd", "Pd", "Pd", "Zr", "Pd", "Pd", "Zr", "Zr", "Pd", "Pd", "Pd", "Pd", "Zr", "Pd", "Pd", "Pd", "Pd", "Pd", "Pd", "Zr", "Pd", "Pd", "Zr", "Zr", "Pd", "Pd", "Pd", "Pd", "Zr", "Pd", "Pd", "Pd", "Pd", "Pd", "Pd", "Zr", "Pd", "Pd"], "cartesian_positions_angstrom": [[-2.578, 6.55, -15.138], [-0.243, 2.504, -15.137], [-0.288, 7.908, -15.12], [2.081, 3.805, -15.12], [2.021, 6.506, -14.405], [-0.245, 5.199, -14.408], [-3.69, 8.539, -13.345], [-1.411, 9.854, -12.934], [3.163, 4.647, -12.591], [0.98, 8.424, -12.592], [-1.312, 7.059, -12.599], [0.835, 3.346, -12.601], [-1.43, 4.516, -12.507], [3.096, 1.789, -10.482], [-0.03, 1.823, -10.447], [-3.051, 7.06, -10.443], [-0.01, 7.145, -10.426], [1.567, 4.415, -10.427], [-1.531, 4.447, -10.247], [-3.082, 8.882, -9.88], [1.512, 6.205, -9.782], [3.091, 3.543, -9.758], [-0.003, 8.903, -9.758], [0.019, 3.554, -9.708], [-1.53, 6.236, -9.706], [-3.078, 8.883, -7.924], [-0.001, 8.892, -7.873], [3.083, 3.549, -7.873], [1.522, 6.209, -7.874], [0.01, 3.549, -7.838], [-1.537, 6.23, -7.836], [-4.604, 8.002, -7.258], [1.548, 2.653, -7.255], [-1.544, 8.01, -7.255], [3.071, 5.327, -7.251], [1.532, 7.991, -7.251], [-0.003, 5.328, -7.228], [-3.078, 5.328, -5.352], [-1.542, 8.002, -5.355], [-1.54, 2.664, -5.352], [0.002, 5.33, -5.341], [0.007, 0.004, -5.357], [1.544, 2.658, -5.355], [-0.0, 8.884, -4.723], [1.538, 0.889, -4.716], [1.54, 6.218, -4.716], [-1.54, 6.221, -4.722], [3.079, 3.551, -4.723], [0.002, 3.549, -4.722], [0.0, 8.882, -2.831], [1.538, 0.888, -2.831], [1.538, 6.217, -2.831], [-1.538, 6.217, -2.831], [3.077, 3.553, -2.831], [0.0, 3.553, -2.831], [-1.538, 9.77, -2.204], [0.0, 1.776, -2.204], [0.0, 7.105, -2.204], [-3.077, 7.105, -2.204], [1.538, 4.441, -2.204], [-1.538, 4.441, -2.204], [-1.538, 9.77, -0.317], [0.0, 1.776, -0.317], [0.0, 7.105, -0.317], [-3.077, 7.105, -0.317], [1.538, 4.441, -0.317], [-1.538, 4.441, -0.317], [-3.077, 5.329, 0.307], [-1.538, 7.993, 0.307], [-1.538, 2.664, 0.307], [0.0, 5.329, 0.307], [0.0, 0.0, 0.307], [1.538, 2.664, 0.307], [-3.077, 5.329, 2.2], [-1.538, 7.993, 2.2], [-1.538, 2.664, 2.2], [0.0, 5.329, 2.2], [0.0, 0.0, 2.2], [1.538, 2.664, 2.2], [-1.538, 9.77, 2.831], [0.0, 1.776, 2.831], [0.0, 7.105, 2.831], [-3.077, 7.105, 2.831], [1.538, 4.441, 2.831], [-1.538, 4.441, 2.831], [-1.54, 9.769, 4.717], [-0.001, 1.773, 4.718], [0.002, 7.105, 4.716], [-3.076, 7.104, 4.717], [1.538, 4.436, 4.717], [-1.537, 4.439, 4.717], [-0.003, 8.884, 5.344], [1.537, 0.886, 5.349], [1.541, 6.21, 5.344], [-1.535, 6.218, 5.344], [3.076, 3.55, 5.352], [-0.001, 3.548, 5.349], [1.542, 6.204, 7.226], [-0.007, 8.886, 7.226], [-1.533, 6.217, 7.226], [1.535, 0.886, 7.233], [-0.0, 3.547, 7.233], [3.079, 3.551, 7.238], [1.534, 7.988, 7.813], [1.539, 2.662, 7.862], [-1.543, 7.996, 7.869], [0.003, 5.319, 7.868], [-1.533, 2.657, 7.884], [-0.001, 0.004, 7.884], [-3.077, 5.324, 9.675], [1.535, 2.658, 9.745], [0.005, 5.316, 9.764], [-1.543, 7.998, 9.765], [-0.002, 0.005, 9.785], [-1.531, 2.654, 9.785], [-1.547, 6.207, 10.319], [0.012, 8.878, 10.352], [1.545, 6.223, 10.353], [0.006, 3.539, 10.424], [3.063, 3.54, 10.428], [1.534, 0.894, 10.425], [-1.842, 6.035, 12.16], [0.358, 8.744, 12.193], [1.602, 6.588, 12.194], [2.751, 3.359, 12.312], [0.275, 3.364, 12.319], [1.516, 1.212, 12.32], [-0.298, 6.928, 13.523], [-3.046, 7.44, 13.822], [-1.229, 4.292, 13.82], [1.523, 4.927, 13.854], [-1.118, 9.506, 13.854], [-0.387, 1.548, 13.953], [1.635, 2.712, 15.21], [0.728, 7.514, 15.823], [-1.597, 6.173, 15.838], [-4.018, 7.515, 16.539], [-1.641, 3.402, 16.534], [0.65, 4.793, 16.63], [-1.671, 8.812, 16.629], [2.927, 3.459, 17.542], [0.641, 2.139, 17.588], [-0.487, 6.816, 18.273], [-2.797, 5.484, 18.32], [-2.808, 8.134, 19.138], [-0.506, 4.149, 19.137], [-0.495, 9.477, 19.135], [1.815, 5.481, 19.134], [1.802, 2.808, 20.003], [-0.512, 1.473, 20.059], [-1.668, 6.135, 20.795], [0.673, 7.486, 20.793], [-1.648, 8.797, 21.655], [0.65, 4.817, 21.654], [-1.657, 3.485, 21.662], [-3.957, 7.47, 21.664], [0.639, 2.137, 22.527], [2.974, 3.486, 22.527], [-2.808, 5.475, 23.315], [-0.501, 6.808, 23.372], [-0.491, 9.462, 24.177], [1.803, 5.491, 24.176], [-2.801, 8.128, 24.182], [-0.507, 4.157, 24.181], [-0.502, 1.478, 24.949], [1.806, 2.811, 25.006], [0.637, 7.464, 25.873], [-1.63, 6.155, 25.879]]}, "structure_relaxed_in_r2scan": {"lattice_angstrom": [[4.615, 2.664, 0.0], [-4.615, 7.993, 0.0], [3.22, -1.711, 41.798]], "species": ["Pd", "Pd", "Zr", "Zr", "Pd", "Pd", "Zr", "Pd", "Pd", "Pd", "Pd", "Pd", "Si", "Si", "Si", "Si", "Si", "Si", "Si", "C", "C", "C", "C", "C", "C", "Si", "Si", "Si", "Si", "Si", "Si", "C", "C", "C", "C", "C", "C", "Si", "Si", "Si", "Si", "Si", "Si", "C", "C", "C", "C", "C", "C", "Si", "Si", "Si", "Si", "Si", "Si", "C", "C", "C", "C", "C", "C", "Si", "Si", "Si", "Si", "Si", "Si", "C", "C", "C", "C", "C", "C", "Si", "Si", "Si", "Si", "Si", "Si", "C", "C", "C", "C", "C", "C", "Si", "Si", "Si", "Si", "Si", "Si", "C", "C", "C", "C", "C", "C", "Si", "Si", "Si", "Si", "Si", "Si", "C", "C", "C", "C", "C", "C", "Si", "Si", "Si", "Si", "Si", "Si", "C", "C", "C", "C", "C", "C", "Si", "Si", "Si", "Si", "Si", "Si", "Pd", "Pd", "Pd", "Pd", "Pd", "Pd", "Zr", "Pd", "Pd", "Zr", "Zr", "Pd", "Pd", "Pd", "Pd", "Zr", "Pd", "Pd", "Pd", "Pd", "Pd", "Pd", "Zr", "Pd", "Pd", "Zr", "Zr", "Pd", "Pd", "Pd", "Pd", "Zr", "Pd", "Pd", "Pd", "Pd", "Pd", "Pd", "Zr", "Pd", "Pd"], "cartesian_positions_angstrom": [[-2.583, 6.562, -15.139], [-0.232, 2.489, -15.138], [-0.292, 7.915, -15.062], [2.086, 3.796, -15.06], [2.031, 6.51, -14.417], [-0.239, 5.2, -14.416], [-3.677, 8.543, -13.298], [-1.395, 9.861, -12.992], [3.157, 4.665, -12.61], [0.995, 8.408, -12.61], [-1.299, 7.052, -12.61], [0.835, 3.356, -12.611], [-1.419, 4.521, -12.535], [3.09, 1.786, -10.484], [-0.031, 1.806, -10.447], [-3.068, 7.067, -10.447], [-0.014, 7.154, -10.443], [1.572, 4.408, -10.444], [-1.531, 4.447, -10.26], [-3.082, 8.881, -9.862], [1.513, 6.204, -9.793], [3.086, 3.532, -9.747], [-0.015, 8.903, -9.747], [0.015, 3.553, -9.714], [-1.532, 6.232, -9.713], [-3.078, 8.882, -7.916], [-0.005, 8.892, -7.873], [3.082, 3.545, -7.874], [1.52, 6.207, -7.885], [0.01, 3.548, -7.847], [-1.538, 6.229, -7.846], [-4.605, 8.001, -7.247], [1.545, 2.654, -7.244], [-1.545, 8.006, -7.243], [3.07, 5.327, -7.249], [1.532, 7.99, -7.248], [-0.003, 5.328, -7.226], [-3.08, 5.327, -5.355], [-1.542, 8.0, -5.353], [-1.542, 2.664, -5.355], [0.0, 5.33, -5.344], [0.006, 0.004, -5.356], [1.541, 2.658, -5.353], [-0.0, 8.884, -4.719], [1.539, 0.889, -4.711], [1.538, 6.217, -4.713], [-1.541, 6.22, -4.717], [3.078, 3.552, -4.719], [0.0, 3.55, -4.718], [0.0, 8.882, -2.831], [1.538, 0.888, -2.831], [1.538, 6.217, -2.831], [-1.538, 6.217, -2.831], [3.077, 3.553, -2.831], [0.0, 3.553, -2.831], [-1.538, 9.77, -2.204], [0.0, 1.776, -2.204], [0.0, 7.105, -2.204], [-3.077, 7.105, -2.204], [1.538, 4.441, -2.204], [-1.538, 4.441, -2.204], [-1.538, 9.77, -0.317], [0.0, 1.776, -0.317], [0.0, 7.105, -0.317], [-3.077, 7.105, -0.317], [1.538, 4.441, -0.317], [-1.538, 4.441, -0.317], [-3.077, 5.329, 0.307], [-1.538, 7.993, 0.307], [-1.538, 2.664, 0.307], [0.0, 5.329, 0.307], [0.0, 0.0, 0.307], [1.538, 2.664, 0.307], [-3.077, 5.329, 2.2], [-1.538, 7.993, 2.2], [-1.538, 2.664, 2.2], [0.0, 5.329, 2.2], [0.0, 0.0, 2.2], [1.538, 2.664, 2.2], [-1.538, 9.77, 2.831], [0.0, 1.776, 2.831], [0.0, 7.105, 2.831], [-3.077, 7.105, 2.831], [1.538, 4.441, 2.831], [-1.538, 4.441, 2.831], [-1.541, 9.77, 4.718], [-0.001, 1.775, 4.719], [0.002, 7.105, 4.718], [-3.077, 7.105, 4.718], [1.538, 4.437, 4.718], [-1.538, 4.44, 4.718], [-0.004, 8.884, 5.345], [1.536, 0.886, 5.35], [1.54, 6.211, 5.345], [-1.534, 6.218, 5.345], [3.076, 3.552, 5.352], [-0.002, 3.55, 5.35], [1.54, 6.203, 7.231], [-0.009, 8.887, 7.231], [-1.534, 6.218, 7.231], [1.536, 0.886, 7.238], [-0.001, 3.548, 7.238], [3.08, 3.553, 7.242], [1.533, 7.988, 7.812], [1.539, 2.663, 7.86], [-1.543, 7.996, 7.87], [0.001, 5.32, 7.87], [-1.533, 2.658, 7.882], [-0.0, 0.005, 7.882], [-3.076, 5.326, 9.672], [1.534, 2.659, 9.743], [0.005, 5.319, 9.775], [-1.542, 7.998, 9.775], [-0.002, 0.005, 9.791], [-1.532, 2.656, 9.791], [-1.548, 6.208, 10.328], [0.013, 8.881, 10.351], [1.547, 6.224, 10.351], [0.009, 3.54, 10.427], [3.059, 3.539, 10.427], [1.535, 0.897, 10.427], [-1.869, 6.022, 12.164], [0.358, 8.719, 12.186], [1.58, 6.602, 12.187], [2.753, 3.362, 12.309], [0.295, 3.378, 12.319], [1.538, 1.225, 12.319], [-0.33, 6.91, 13.524], [-3.052, 7.454, 13.8], [-1.219, 4.281, 13.8], [1.519, 4.948, 13.861], [-1.104, 9.493, 13.86], [-0.383, 1.551, 13.932], [1.676, 2.738, 15.218], [0.701, 7.502, 15.815], [-1.619, 6.164, 15.806], [-4.005, 7.5, 16.545], [-1.654, 3.429, 16.544], [0.639, 4.791, 16.626], [-1.679, 8.806, 16.625], [2.938, 3.465, 17.534], [0.652, 2.145, 17.59], [-0.487, 6.818, 18.239], [-2.792, 5.486, 18.326], [-2.802, 8.132, 19.148], [-0.506, 4.154, 19.148], [-0.493, 9.476, 19.134], [1.812, 5.482, 19.134], [1.806, 2.812, 20.002], [-0.505, 1.477, 20.052], [-1.668, 6.134, 20.78], [0.676, 7.488, 20.772], [-1.643, 8.797, 21.667], [0.65, 4.825, 21.667], [-1.654, 3.484, 21.662], [-3.957, 7.472, 21.662], [0.64, 2.138, 22.53], [2.982, 3.49, 22.53], [-2.803, 5.479, 23.312], [-0.497, 6.811, 23.361], [-0.489, 9.465, 24.169], [1.806, 5.49, 24.169], [-2.8, 8.13, 24.17], [-0.505, 4.156, 24.17], [-0.496, 1.482, 24.934], [1.811, 2.814, 25.009], [0.639, 7.466, 25.851], [-1.635, 6.153, 25.864]]}}, {"contact_face": "(0001)", "contact_strains_percent": [-5.6, -5.6], "area_angstrom2": 24.6, "formula": "C24Pd21Si27Zr6", "electron_barrier_eV": 1.13, "hole_barrier_eV": 1.78, "interface_energy_J_per_m2": 1.25, "rough_electron_barrier_at_the_opposite_face_eV": 0.96, "k_mesh": [6, 6, 1], "largest_force_eV_per_angstrom": 0.068, "relaxation_settled": true, "thickest_mixed_layer_angstrom": 0.0, "contact_atoms": 27, "contact_atoms_over_3.6_angstrom_from_the_semiconductors": 20, "structure_from_the_learned_potential": {"lattice_angstrom": [[4.615, 2.664, 0.0], [-4.615, 2.664, 0.0], [-1.528, 0.883, 38.582]], "species": ["Zr", "Pd", "Pd", "Pd", "Pd", "Pd", "Pd", "Zr", "Si", "Si", "Si", "C", "C", "C", "Si", "Si", "Si", "C", "C", "C", "Si", "Si", "Si", "C", "C", "C", "Si", "Si", "Si", "C", "C", "C", "Si", "Si", "Si", "C", "C", "C", "Si", "Si", "Si", "C", "C", "C", "Si", "Si", "Si", "C", "C", "C", "Si", "Si", "Si", "C", "C", "C", "Si", "Si", "Si", "Pd", "Pd", "Pd", "Pd", "Pd", "Pd", "Zr", "Zr", "Pd", "Pd", "Pd", "Pd", "Pd", "Pd", "Zr", "Zr", "Pd", "Pd", "Pd"], "cartesian_positions_angstrom": [[3.058, 3.551, -15.238], [-1.556, 3.542, -15.146], [0.761, 2.226, -15.147], [0.742, 4.891, -15.146], [-0.001, 0.922, -12.729], [-2.364, 2.219, -12.729], [2.31, 2.19, -12.728], [-0.017, 3.551, -12.768], [-3.002, 1.814, -10.41], [3.01, 1.824, -10.41], [-0.003, 1.697, -10.408], [0.001, 3.556, -9.894], [-3.076, 3.554, -9.706], [-1.536, 0.89, -9.701], [0.0, 3.554, -7.914], [3.077, 3.553, -7.838], [-3.076, 3.553, -7.84], [0.0, 5.316, -7.251], [-1.526, 2.672, -7.252], [1.527, 2.671, -7.252], [-1.531, 2.669, -5.35], [0.002, -0.008, -5.35], [1.532, 2.669, -5.351], [1.539, 0.889, -4.726], [-1.537, 0.888, -4.727], [0.0, 3.552, -4.714], [1.538, 0.888, -2.831], [-1.538, 0.888, -2.831], [0.0, 3.553, -2.831], [0.0, 1.776, -2.204], [1.538, 4.441, -2.204], [-1.538, 4.441, -2.204], [0.0, 1.776, -0.317], [1.538, 4.441, -0.317], [-1.538, 4.441, -0.317], [-1.538, 2.664, 0.307], [0.0, 0.0, 0.307], [1.538, 2.664, 0.307], [-1.538, 2.664, 2.2], [0.0, 0.0, 2.2], [1.538, 2.664, 2.2], [0.0, 1.776, 2.831], [1.538, 4.441, 2.831], [-1.538, 4.441, 2.831], [-0.0, 1.774, 4.717], [1.538, 4.439, 4.713], [-1.539, 4.438, 4.712], [1.541, 0.884, 5.349], [-1.541, 0.884, 5.349], [-0.001, 3.554, 5.349], [-3.073, 3.548, 7.233], [3.072, 3.547, 7.232], [-0.002, 3.554, 7.233], [1.533, 2.662, 7.86], [0.002, 0.001, 7.861], [-1.537, 2.657, 7.861], [1.241, 2.502, 9.723], [0.014, 0.334, 9.723], [-1.251, 2.481, 9.724], [2.77, 3.37, 11.221], [0.002, 3.904, 11.222], [-2.768, 3.368, 11.225], [-0.838, 3.054, 13.645], [1.518, 1.85, 13.648], [-0.703, 0.411, 13.65], [-3.083, 1.77, 13.799], [3.069, 1.769, 15.96], [0.748, 3.089, 16.14], [-1.527, 1.768, 16.14], [0.754, 0.458, 16.142], [-0.78, 0.436, 18.54], [1.535, 1.771, 18.54], [-0.779, 3.108, 18.543], [-3.085, 1.771, 18.565], [-0.007, 1.77, 20.919], [2.306, 3.087, 20.988], [-0.027, 4.439, 20.989], [-2.304, 3.119, 20.989]]}, "structure_relaxed_in_r2scan": {"lattice_angstrom": [[4.615, 2.664, 0.0], [-4.615, 2.664, 0.0], [-1.542, 0.886, 38.516]], "species": ["Zr", "Pd", "Pd", "Pd", "Pd", "Pd", "Pd", "Zr", "Si", "Si", "Si", "C", "C", "C", "Si", "Si", "Si", "C", "C", "C", "Si", "Si", "Si", "C", "C", "C", "Si", "Si", "Si", "C", "C", "C", "Si", "Si", "Si", "C", "C", "C", "Si", "Si", "Si", "C", "C", "C", "Si", "Si", "Si", "C", "C", "C", "Si", "Si", "Si", "C", "C", "C", "Si", "Si", "Si", "Pd", "Pd", "Pd", "Pd", "Pd", "Pd", "Zr", "Zr", "Pd", "Pd", "Pd", "Pd", "Pd", "Pd", "Zr", "Zr", "Pd", "Pd", "Pd"], "cartesian_positions_angstrom": [[3.076, 3.549, -15.199], [-1.536, 3.539, -15.102], [0.778, 2.228, -15.101], [0.76, 4.888, -15.103], [0.018, 0.92, -12.742], [-2.347, 2.218, -12.738], [2.324, 2.182, -12.737], [0.0, 3.552, -12.642], [-2.997, 1.82, -10.414], [2.992, 1.828, -10.416], [-0.008, 1.683, -10.418], [-0.004, 3.554, -9.922], [-3.081, 3.553, -9.693], [-1.542, 0.889, -9.692], [-0.002, 3.553, -7.925], [3.074, 3.553, -7.842], [-3.08, 3.553, -7.842], [-0.003, 5.314, -7.248], [-1.528, 2.673, -7.249], [1.523, 2.672, -7.248], [-1.531, 2.67, -5.352], [-0.001, -0.009, -5.351], [1.529, 2.67, -5.351], [1.537, 0.888, -4.726], [-1.54, 0.889, -4.726], [-0.001, 3.553, -4.712], [1.538, 0.888, -2.831], [-1.538, 0.888, -2.831], [0.0, 3.553, -2.831], [0.0, 1.776, -2.204], [1.538, 4.441, -2.204], [-1.538, 4.441, -2.204], [0.0, 1.776, -0.317], [1.538, 4.441, -0.317], [-1.538, 4.441, -0.317], [-1.538, 2.664, 0.307], [0.0, 0.0, 0.307], [1.538, 2.664, 0.307], [-1.538, 2.664, 2.2], [0.0, 0.0, 2.2], [1.538, 2.664, 2.2], [0.0, 1.776, 2.831], [1.538, 4.441, 2.831], [-1.538, 4.441, 2.831], [-0.001, 1.776, 4.722], [1.537, 4.441, 4.719], [-1.539, 4.441, 4.718], [1.541, 0.888, 5.347], [-1.542, 0.887, 5.347], [-0.002, 3.556, 5.347], [-3.075, 3.551, 7.236], [3.072, 3.55, 7.236], [-0.002, 3.556, 7.236], [1.531, 2.664, 7.861], [0.001, 0.005, 7.861], [-1.538, 2.66, 7.862], [1.224, 2.504, 9.723], [0.015, 0.356, 9.722], [-1.243, 2.472, 9.723], [2.746, 3.366, 11.222], [-0.004, 3.934, 11.219], [-2.748, 3.367, 11.224], [-0.831, 3.04, 13.607], [1.516, 1.84, 13.621], [-0.696, 0.409, 13.615], [-3.081, 1.763, 13.836], [3.078, 1.764, 15.909], [0.755, 3.078, 16.165], [-1.517, 1.764, 16.162], [0.757, 0.454, 16.164], [-0.777, 0.429, 18.539], [1.542, 1.767, 18.543], [-0.778, 3.107, 18.539], [-3.081, 1.767, 18.557], [-0.006, 1.772, 20.93], [2.314, 3.082, 20.978], [-0.028, 4.438, 20.978], [-2.299, 3.125, 20.979]]}}], "notes_on_the_results": {"notes": ["the search could add or remove atoms at the chemical potentials given, as if from a reservoir, and the interface energy includes what that gained; had the two crystals been their only source, with pure elements left over, the same cells would give 2.33 J/m², or less if those elements reacted in turn"]}, "run_times": ["structure search with the learned potential PET-MAD, 2 runs (78 to 168 atoms): 572 to 626 s each on 16 vCPUs (AMD EPYC, Intel Xeon).", "r²SCAN relaxation in our DFT code, 2 runs (78 to 168 atoms): 126 to 239 s each on 16 vCPUs (AMD EPYC).", "r²SCAN single point in our DFT code (168 atoms): 826 s on 16 vCPUs (AMD EPYC).", "r²SCAN single point in our DFT code (78 atoms): 79 s on 16 vCPUs (AMD EPYC)."]}